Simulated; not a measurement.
{"step": "CH3CCHCCH2* → CH3CCH* + CH2C*", "face": "RhAl(110)", "about": "Part of a network of reactions for the thermal atomic layer deposition of RhAl on itself. The slab was cut from the crystal at rev-vdW-DF2's lattice (a = 2.990 Å), and is 6.4 Å thick, with its lowest 50% of atoms held and Al and Rh outermost. In rev-vdW-DF2 it had the lowest surface energy of 8 endings of 5 low-index faces that aren't polar, each in its smallest cell, at chemical potentials midway between those of the film's equilibria with its two neighbouring solids. In rev-vdW-DF2's tests of this slab with Cl, CO and an adatom, a finer k-mesh than the energies' moved an energy of adsorption by up to 0.04 eV (2.3%), a wider cell (where the site was the same) by 0.009 eV (0.5%), and more held layers by 0.06 eV (3.7%), where the percentages are of those energies' mean size.", "method": "Plane-wave PAW DFT in our DFT code. rev-vdW-DF2 made the structures and vibrations, from starts that learned potentials proposed, and r²SCAN+rVV10, optB88-vdW and RPBE are single points on those structures. optB88-vdW is close kin to rev-vdW-DF2, so their agreement shows little, and RPBE has no dispersion, so it binds large fragments too weakly. A star marks what is adsorbed. Each fragment is alone in its cell on a clean face, where a film that grows is crowded and rough. Energies are electronic, with no zero-point energy unless they say so. The slab is Al32Rh32, with its lowest 32 atoms held, in a cell of 1.01 nm² by 22.5 Å, with a dipole correction. Its k-mesh is 2×2 shifted for structures and 3×3 for energies, which are extrapolated from a Gaussian smearing of 0.2 eV. Each energy had a search for lower electronic states. rev-vdW-DF2's also tested for a magnet, and the other methods have spin only where it found one. Wavenumbers are with the slab held still, so by the reduced mass the stretch of a bond to one of its atoms is too low, by up to about half where that atom is much the lighter. Reactants and products are each at their lowest found, and apart, from runs that aren't among those timed here. Atoms count as bonded within 1.22 times the sum of their covalent radii plus 0.1 Å, and hollows of different stacking aren't told apart.", "search": "The learned potential PET-MAD began 18 scans and 40 guesses with the bonds half made, and refined the lowest, which it also tried at 24 other places. Another learned potential climbed from 32 copies of the lowest tops. DFT tried 3 of the lowest paths, and a lower one may exist. Moves between sites and conformers are taken to be faster than the step. One calculator jumped between all these structures, which is the likely cause of any warning on its trajectory's energy.", "known_errors": ["Against 15 barriers of small molecules on Ru, Rh, Ir and NiAl, derived from measurements (three are those of functionals that match molecular beams, one of them RPBE), the mean absolute error was 0.41 eV (46% of the mean size) in rev-vdW-DF2, 0.50 (55%) in r²SCAN+rVV10, 0.35 (39%) in optB88-vdW and 0.16 (18%) in RPBE. On average rev-vdW-DF2 put the 7 from the gas 0.56 eV (77%) too low, the 5 splittings on the surface 0.29 eV (31%) too low and the 3 recombinations 0.28 eV (22%) too high. In rev-vdW-DF2, 29 differences between them of over 0.2 eV (0.87 on average) were 58% off, and 86% had the right sign. So rev-vdW-DF2 missed our pass mark (0.2 eV and 25%, with differences under 50% off and 85% right in sign). RPBE met it. Trends between faces are barely tested. No measured case had a halogen, a precursor or a large ligand, or was on Mo or a silicide.", "A random 162 steps were searched again on PET-MAD alone, about three times as hard and from another seed. In rev-vdW-DF2 its top was over 0.1 eV lower (about 14% of a typical barrier) in 24, and that much higher in 11. Only 10 of the lower ones were converged saddles that lead to the products, and those were at most 0.5 eV lower.", "As a test of the program alone, VASP made r²SCAN+rVV10 single points on the same structures for 1099 steps of smaller fragments without spin. Its barriers differed from our DFT code's by a mean 0.004 eV (0.6% of their mean size), and by at most 0.03."], "outcome": "The top is a saddle that was converged on DFT's forces, with a negative curvature along its mode. DFT relaxations from its two sides gave the structures before and after it. Those could stop at 0.05 eV/Å, so either may be a shelf and no true minimum.", "top_above_the_reactants_eV": {"rev-vdW-DF2": 1.24, "r²SCAN+rVV10": 1.31, "optB88-vdW": 1.26, "RPBE": 1.16, "range": "0.15 eV, 12% of their mean size (0.07 eV without RPBE)"}, "reaction_energy_eV": {"rev-vdW-DF2": 0.2, "r²SCAN+rVV10": 0.19, "optB88-vdW": 0.26, "RPBE": 0.04, "range": "0.22 eV, 128% of their mean size (0.07 eV without RPBE)", "signs": "agree"}, "rates": {"about": "By transition-state theory, at kT/h over the highest in free energy of the top and the two sides, with no tunnelling, diffusion or count of equivalent paths. Where two fragments meet, a constant is per site, and is to be multiplied by both coverages. The adsorbate's atoms vibrate harmonically on a rigid slab, with imaginary modes and those under 50 cm⁻¹ raised to that, which understates the entropy of what is loosely bound.", "°C": [200, 300, 400], "forward": {"rev-vdW-DF2_zero_point_change_to_the_top_eV": -0.07, "rev-vdW-DF2_prefactor_over_the_top_at_300_°C_per_s": "1.8e+13", "log10_rate_constant_per_s": {"rev-vdW-DF2": [0.7, 2.9, 4.5], "r²SCAN+rVV10": [-0.1, 2.3, 4.0], "optB88-vdW": [0.4, 2.8, 4.4], "RPBE": [1.5, 3.6, 5.1], "range": [1.6, 1.3, 1.1], "range_without_RPBE": [0.8, 0.6, 0.5]}}, "backward": {"rev-vdW-DF2_zero_point_change_to_the_top_eV": -0.01, "rev-vdW-DF2_prefactor_over_the_top_at_300_°C_per_s": "3.5e+12", "log10_rate_constant_per_s": {"rev-vdW-DF2": [1.6, 3.6, 4.9], "r²SCAN+rVV10": [0.8, 2.9, 4.3], "optB88-vdW": [2.0, 3.9, 5.2], "RPBE": [0.7, 2.8, 4.2], "range": [1.3, 1.1, 1.0], "range_without_RPBE": [1.2, 1.0, 0.9]}}}, "in_rev-vdW-DF2": {"apart": {"CH3CCHCCH2*": "C to 1 Rh (×2); C to 1 Al and 1 Rh (×2); H to 1 Rh", "CH3CCH*": "C to 2 Al and 1 Rh (×2)", "CH2C*": "C to 1 Al and 2 Rh; C to 1 Rh"}, "along_the_path": {"before": {"eV_against_the_top_on_the_structures_mesh": -1.09, "parting_C4–C5_Å": 1.46, "bonded": "C to 1 Rh; C to 1 Al and 1 Rh (×2); C to 1 Al"}, "top": {"eV_against_the_top_on_the_structures_mesh": 0.0, "parting_C4–C5_Å": 2.22, "bonded": "C to 1 Rh; C to 1 Al and 2 Rh; C to 1 Al and 1 Rh (×2)"}, "after": {"eV_against_the_top_on_the_structures_mesh": -0.1, "parting_C4–C5_Å": 2.85, "bonded": "C to 1 Rh; C to 1 Al and 2 Rh; C to 1 Al and 1 Rh (×2)"}}, "at_the_top": {"bonds_to_the_slab_Å": {"C1–Rh(s)": [2.3], "C4–Al(s)": [2.01], "C4–Rh(s)": [2.12, 2.17], "C5–Al(s)": [2.08], "C5–Rh(s)": [2.29], "C7–Al(s)": [2.02], "C7–Rh(s)": [2.27]}, "own_bonds_Å": {"C1–C4": 1.39, "C5–C7": 1.39, "C7–C8": 1.51}, "bader_charge_e": -1.69, "bader_charges_e": {"C1": -0.08, "C4": -0.66, "C5": -0.51, "C7": -0.62, "C8": 0.03}, "work_function_eV": {"clean": 5.05, "with_it": 4.45}, "d_band_centre_of_the_bonded_atoms_when_clean_eV": -1.61, "largest_move_of_a_slab_atom_Å": 0.22, "wavenumbers_cm-1": "134i 129 150 162 205 235 244 341 366 387 427 449 570 660 846 873 928 957 980 995 1106 1284 1317 1344 1409 1422 1428 2893 2951 2975 3011 3012 3082", "structure_Å": "C1 0.00 0.00 2.11; H2 -0.97 0.26 2.54; H3 0.87 0.36 2.67; C4 0.10 -1.08 1.24; C5 2.19 -1.72 1.60; H6 2.07 -2.42 2.44; C7 3.06 -0.64 1.61; C8 3.94 -0.35 2.80; H9 3.36 0.22 3.55; H10 4.81 0.27 2.53; H11 4.31 -1.27 3.29; Rh(s) 0.11 0.54 -0.12; Al(s) 1.13 -2.09 -0.15; Rh(s) -1.45 -1.84 -0.08; Rh(s) 3.74 -2.01 -0.06; Al(s) 2.75 0.59 0.04"}}, "run_times": ["a search for a fragment's poses with the learned potential PET-MAD (75 atoms): 548 s on 16 vCPUs (AMD EPYC).", "a search for a step's saddles with the learned potential PET-MAD (75 atoms): 387 s on 16 vCPUs (AMD EPYC).", "rev-vdW-DF2 search for a saddle and its ends in our DFT code, with the learned potential PET-MAD choosing the steps (75 atoms): 439 s on 16 vCPUs (AMD EPYC).", "rev-vdW-DF2 relaxation of a slab in our DFT code (64 atoms): 21 s on 16 vCPUs (AMD EPYC).", "rev-vdW-DF2 single point on a slab in our DFT code, with a search for lower electronic states, 3 runs (64 to 75 atoms): 12 to 241 s each on 16 vCPUs (AMD EPYC, Intel Xeon).", "r²SCAN+rVV10 single point on a slab in our DFT code, with a search for lower electronic states, 2 runs (64 to 75 atoms): 55 to 86 s each on 16 vCPUs (AMD EPYC).", "optB88-vdW single point on a slab in our DFT code, with a search for lower electronic states, 2 runs (64 to 75 atoms): 19 to 29 s each on 16 vCPUs (AMD EPYC).", "RPBE single point on a slab in our DFT code, with a search for lower electronic states, 2 runs (64 to 75 atoms): 16 to 22 s each on 16 vCPUs (AMD EPYC).", "searches for saddles and their ends with a learned potential, and not DFT (75 atoms): 18 s on one shared H100.", "rev-vdW-DF2 force constants of an adsorbate by finite differences in our DFT code, 2 runs (75 atoms): 317 to 452 s each on 16 vCPUs (AMD EPYC)."]}